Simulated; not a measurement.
{"formula": "Y2Ru2Ga", "space_group": "Immm", "property": "orbital make-up of the electronic states", "method": {"name": "r²SCAN, with Löwdin's projections of the states", "program": "our DFT code", "known_error": "In our tests on 61 crystals, our DFT code and VASP agreed within 0.05 eV on a centre and 1 point on a share nine times in ten, but another choice of orbitals often changes a share by 10 to 60% of itself, and typically moves a centre by 0.1 eV, or by 0.3 for an early metal's d and 0.7 for a metal's p."}, "notes": ["Our DFT code projects the states on free atoms' orbitals, made orthogonal by Löwdin's method, and our own script averages over energy, so counts and shares are approximate.", "A shell's centre is the mean energy of the middle 80% of its filled states, over all its element's atoms, and its marks are the means around their 10% and 90% points. Its count includes its share of the bonds, so a formally empty shell has one too.", "Energies are from the Fermi level, and states are counted down to −12 eV, or −17 for Y 4d, Ga 4s and Ga 4p. A shell may have gaps between its marks, so its centre is a mean and needn't be a level. Weight in a distant band can pull a mark far out, and the centre too.", "Densities of states are of both spins, and are converged to about 5%, except beside narrow peaks and in dips. Those at the Fermi level are averaged over about 0.1 eV, so beside a steep edge they take in its tail.", "The rest of the states lies in shells that aren't named, such as most elements' outer s, or in no orbital, as between the atoms. Most metals' empty p shells aren't projected on, so their neighbours' counts and shares take in part of that weight.", "The d shell of Y is wide enough to take in part of the neighbours' states, so its weight in the filled states and at the Fermi level can be too high."], "values": {"filled_shells": {"Y 4d": {"electrons_per_atom": 1.9, "centre_eV": -2.16, "lower_mark_eV": -4.6, "upper_mark_eV": -0.5}, "Ru 4d": {"electrons_per_atom": 7.5, "centre_eV": -2.02, "lower_mark_eV": -3.4, "upper_mark_eV": -0.6}, "Ga 4s": {"electrons_per_atom": 1.2, "centre_eV": -6.85, "lower_mark_eV": -7.6, "upper_mark_eV": -3.1}, "Ga 4p": {"electrons_per_atom": 2.2, "centre_eV": -2.76, "lower_mark_eV": -4.2, "upper_mark_eV": -0.8}}, "states_at_the_fermi_level_per_eV_per_atom": 0.71, "mean_states_per_eV_per_atom_in_ranges_from_the_fermi_level": {"−1.5 to 0 eV": 0.96, "−0.3 to 0 eV": 0.87, "0 to 0.3 eV": 0.59, "0 to 1.5 eV": 0.77}, "shares_at_the_fermi_level_percent": {"Ru 4d": 54, "Y 4d": 26, "Ga 4p": 8, "Ga 4s": 1, "the rest": 11}, "states_at_the_fermi_level_per_eV_per_atom_of_its_element": {"Y 4d": 0.46, "Ru 4d": 0.96, "Ga 4s": 0.034, "Ga 4p": 0.3}}, "structure": {"cell": {"a": 4.156, "b": 5.687, "c": 8.454}, "sites": [["Y", "4i", 0, 0, 0.2926], ["Ru", "4g", 0, 0.2783, 0], ["Ga", "2b", 0, 0.5, 0.5]], "relaxed_in": "r²SCAN", "starting_structure": "a calculated one from the Open Quantum Materials Database"}, "ground_state": {"method": "r²SCAN", "program": "our DFT code", "energy_above_hull_meV_per_atom": 8, "magnetic_order": "none"}, "notes_on_the_results": {"notes": ["Within 1.5 eV of the Fermi level the density of states, per eV and atom and averaged over about 0.1 eV, is highest (1.61) at −1.30 eV. Within 1.5 eV of the Fermi level it is lowest (0.55) at +0.20 eV."]}, "run_times": {"this_property": ["Our DFT code, r²SCAN single point with density of states (5 atoms, 11×11×11 k-mesh, 20×20×20 k-mesh for the density of states): 28 s on 16 vCPUs (AMD EPYC)."]}}